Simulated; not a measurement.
{"formula": "NaPF6", "space_group": "Fm-3m", "property": "phonon spectrum", "method": {"name": "harmonic phonons by finite displacements in r²SCAN", "program": "Our DFT code for the forces and phonopy 4.13 for the interpolation, with our own scripts for the force constants and sums", "known_error": "In our tests of r²SCAN, 11 of 136 crystals with a measured structure had an imaginary mode, and in 7 crystals whose lowest mode was at 20i to 73i cm⁻¹, VASP's lay within 9 cm⁻¹ of it."}, "notes": ["The force constants are from frozen waves at 8 distinct wavevectors, on a superlattice that is at least 21 Å across.", "The LO–TO splitting is from Born charges and ε∞ found by perturbation theory in our DFT code with r²SCAN.", "The optical frequencies at Γ are without the shift of the longitudinal modes.", "The zone's boundary is listed only where a wave doubles the cell.", "The dispersion's lines are in the reciprocal axes of the conventional cell, and run from Γ up to the wave that doubles the primitive cell. A point with * is interpolated, which is least sure for the lowest branches, and can make a real mode imaginary. At ζ = 0 the longitudinal modes have their shift for that direction.", "A negative frequency is an imaginary one.", "The remaining notes are on the crystal's structure and ground state.", "A real form can lie above another if it is made at high pressure or temperature. DFT can also misrank two forms, as r²SCAN puts rutile above anatase, and hcp Co above bcc.", "The gap of a halide in r²SCAN is typically 25 to 35% too narrow, by our tests."], "caution": "Some of these results are doubtful; see the notes after them.", "values": {"has_imaginary_modes": true, "most_imaginary_frequency_cm-1": -40, "most_imaginary_at": "Γ", "highest_frequency_cm-1": 918, "optical_frequencies_at_gamma_cm-1": [-40, -40, -40, 195, 195, 195, 298, 298, 298, 458, 458, 458, 551, 551, 551, 560, 560, 752, 819, 819, 819], "highest_longitudinal_frequency_at_gamma_cm-1": 918, "frequencies_at_zone_boundary_cm-1": {"X": [-39, 36, 36, 42, 42, 61, 197, 197, 200, 299, 300, 300, 455, 455, 459, 554, 554, 559, 561, 604, 751, 831, 831, 857], "L": [-13, 15, 15, 76, 76, 95, 189, 189, 218, 296, 300, 300, 456, 456, 458, 549, 549, 559, 570, 570, 752, 811, 811, 914]}, "dispersion_cm-1": {"(ζ, 0, 0)": {"ζ = 0": [-40, -40, -40, 0, 0, 0, 195, 195, 236, 298, 298, 298, 458, 458, 458, 551, 551, 559, 560, 560, 752, 819, 819, 918], "ζ = 1/4*": [-40, -33, -33, 13, 13, 55, 196, 196, 227, 298, 298, 298, 457, 457, 458, 552, 552, 558, 560, 566, 752, 821, 821, 910], "ζ = 1/3*": [-40, -27, -27, 17, 17, 70, 196, 196, 220, 298, 298, 298, 457, 457, 458, 552, 552, 558, 560, 570, 752, 822, 822, 905], "ζ = 1/2": [-40, 5, 5, 27, 27, 88, 196, 196, 207, 299, 299, 299, 456, 456, 458, 553, 553, 558, 560, 580, 752, 825, 825, 891], "ζ = 3/4*": [-39, 32, 32, 38, 38, 80, 196, 196, 199, 299, 299, 299, 455, 455, 458, 554, 554, 559, 559, 596, 751, 829, 829, 869], "ζ = 1": [-39, 36, 36, 42, 42, 61, 197, 197, 200, 299, 300, 300, 455, 455, 459, 554, 554, 559, 561, 604, 751, 831, 831, 857]}, "(ζ, ζ, 0)": {"ζ = 0": [-40, -40, -40, 0, 0, 0, 195, 195, 236, 298, 298, 298, 458, 458, 458, 551, 551, 559, 560, 560, 752, 819, 819, 918], "ζ = 1/4*": [-34, -32, -27, 19, 51, 60, 192, 196, 227, 298, 298, 299, 457, 457, 457, 550, 553, 558, 564, 565, 752, 814, 823, 913], "ζ = 1/2": [-7, 9, 15, 40, 76, 90, 189, 197, 209, 298, 299, 301, 456, 457, 457, 549, 555, 556, 570, 573, 752, 811, 834, 893], "ζ = 3/4*": [-27, 35, 37, 55, 59, 70, 193, 199, 200, 299, 299, 300, 455, 456, 458, 552, 555, 559, 565, 591, 751, 823, 849, 857], "ζ = 1": [-39, 36, 36, 42, 42, 61, 197, 197, 200, 299, 300, 300, 455, 455, 459, 554, 554, 559, 561, 604, 751, 831, 831, 857]}, "(ζ, ζ, ζ)": {"ζ = 0": [-40, -40, -40, 0, 0, 0, 195, 195, 236, 298, 298, 298, 458, 458, 458, 551, 551, 559, 560, 560, 752, 819, 819, 918], "ζ = 1/8*": [-37, -36, -36, 28, 28, 35, 194, 194, 233, 298, 298, 298, 457, 457, 458, 551, 551, 559, 562, 562, 752, 818, 818, 917], "ζ = 1/4": [-30, -26, -26, 52, 52, 64, 192, 192, 228, 297, 299, 299, 457, 457, 458, 550, 550, 559, 565, 565, 752, 815, 815, 916], "ζ = 3/8*": [-20, -6, -6, 69, 69, 86, 190, 190, 221, 297, 300, 300, 456, 456, 458, 550, 550, 559, 568, 568, 752, 813, 813, 915], "ζ = 1/2": [-13, 15, 15, 76, 76, 95, 189, 189, 218, 296, 300, 300, 456, 456, 458, 549, 549, 559, 570, 570, 752, 811, 811, 914]}}, "density_of_states": {"bin_width_cm-1": 50, "percent_of_modes": [10, 9, 0, 9, 4, 10, 3, 0, 0, 12, 1, 19, 0, 0, 0, 4, 8, 3, 1], "percent_imaginary": 5.7}, "mean_frequency_cm-1": null, "zero_point_energy_meV_per_atom": null, "vibrational_entropy_J_per_K_mol_atoms": null, "isochoric_heat_capacity_J_per_K_mol_atoms": null}, "structure": {"cell": {"a": 7.759}, "sites": [["Na", "4a", 0, 0, 0], ["P", "4b", 0.5, 0.5, 0.5], ["F", "24e", 0.292, 0, 0]], "relaxed_in": "r²SCAN", "starting_structure": "a measured one from the Crystallography Open Database"}, "ground_state": {"method": "r²SCAN", "program": "our DFT code", "energy_above_hull_meV_per_atom": 8, "magnetic_order": "none"}, "notes_on_the_results": {"notes": ["There are imaginary modes at 7 of the 8 wavevectors that were calculated. The lowest calculated mode is 40i cm⁻¹ at Γ. It has 100% of its kinetic energy on F. F moves furthest. So the crystal would distort at 0 K, unless zero-point motion prevents it. Heat can make such a structure stable, which harmonic phonons can't show.", "The sums over the modes don't count as values, since they need every mode to be real. With every imaginary mode, which is 5.7% of all, taken as a real one of the same size, the sums over the zone give a mean frequency of 384 cm⁻¹, a zero-point energy of 71.4 meV per atom, and at 298 K an entropy of 25.8 and a heat capacity of 18.0 J/(K·mol of atoms). The lowest gap in the spectrum runs from 95 to 189 cm⁻¹.", "The remaining notes are on the crystal's structure and ground state.", "Its volume ends 6% larger than in the measured structure from which it began, which is beyond the usual error.", "The crystal lies 8 meV per atom above another structure of this formula, one built by analogy with a form of NaAsF₆, in space group R-3."]}, "run_times": {"this_property": ["Our DFT code, r²SCAN single point, 5 runs (8 atoms, 256 k-points): 10 to 31 s each on 4 vCPUs, summing to 2.0 min.", "Our DFT code, r²SCAN single point, 27 runs: from 9 s (16 atoms, 128 k-points) to 21 s (32 atoms, 64 k-points) on 16 vCPUs (AMD EPYC), summing to 7.4 min.", "Our DFT code, r²SCAN DFPT permittivity and Born charges with their ground state (8 atoms, 5×5×5 k-mesh, further k-points of its own for the field's response): 16 s on 4 vCPUs (Intel Xeon).", "phonopy, phonon spectrum and thermal properties from given force constants (8 atoms): 2 s on 4 vCPUs (Intel Xeon).", "phonopy, phonon density of states from given force constants (8 atoms): 3 s on 4 vCPUs (Intel Xeon).", "phonopy, phonon dispersion from given force constants (8 atoms): 2 s on 4 vCPUs (Intel Xeon).", "Together these used 2.1 vCPU-hours."]}}